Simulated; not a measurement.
{"formula": "Rb2As3", "space_group": "Fmmm", "property": "electronic permittivity and Born charges", "method": {"name": "HSE06 perturbation theory, with the ions held, on the structure from r²SCAN+rVV10", "program": "dft", "known_error": "In our tests of HSE06 on 19 crystals without moments, the electronic permittivity was typically 2% from the measured one, and at worst 35% too low."}, "notes": ["The indices and the reflectance, at normal incidence, hold well below the gap and above the vibrations, and the polarisability is by Clausius and Mossotti's relation. A single permittivity is a mean over directions, and the single index and the reflectance follow from the mean electronic permittivity. The principal indices are listed lowest first, and the birefringence is their spread.", "Tensors have x along a and y in the plane of a and b, and a Born tensor is that of the atom at its site's listed position, with a row for each direction of the field. An element's sites are numbered in the structure's order.", "The structure's stability wasn't tested in HSE06."], "caution": "Some of these results are doubtful; see the notes after them.", "values": {"electronic_permittivity": 5.19, "refractive_index": 2.28, "principal_refractive_indices": [2.009, 2.372, 2.432], "birefringence": 0.423, "reflectance_below_the_gap": 0.152, "electronic_polarisability_Å3_per_formula_unit": 24.0, "electronic_permittivity_tensor": [[5.91, 0, 0], [0, 4.04, 0], [0, 0, 5.62]], "born_charges_e": [{"site": "Rb1", "mean": 1.37, "tensor": [[1.01, 0, 0], [0, 1.2, 0], [0, 0, 1.88]]}, {"site": "Rb2", "mean": 0.96, "tensor": [[1.19, 0, 0], [0, 1.39, 0], [0, 0, 0.3]]}, {"site": "As1", "mean": -0.72, "tensor": [[0.34, 0, 0], [0, -0.92, 0], [0, 0, -1.6]]}, {"site": "As2", "mean": -0.8, "tensor": [[-1.27, 0, 0.97], [0, -0.84, 0], [0.8, 0, -0.3]]}]}, "structure": {"cell": {"a": 9.049, "b": 10.098, "c": 15.087}, "sites": [["Rb", "8f", 0.25, 0.25, 0.25], ["Rb", "8h", 0, 0.2364, 0], ["As", "8i", 0, 0, 0.341], ["As", "16n", 0.2282, 0, 0.4209]], "relaxed_in": "r²SCAN+rVV10", "starting_structure": "a calculated one from the Materials Project"}, "ground_state": {"method": "r²SCAN+rVV10", "program": "dft", "energy_above_hull_meV_per_atom": 0, "magnetic_order": "none"}, "notes_on_the_results": {"notes": ["Those differ slightly, which adds to the error of any difference between the runs, and can by itself fail a check.", "The field's k-mesh was a little too coarse. So HSE06's response is corrected by two thirds of the change that r²SCAN shows from that mesh to a converged one, since HSE06's electronic permittivity changed by about that share in our tests. Uncorrected, the mean electronic permittivity is 5.10.", "Where the gap without exact exchange is narrow or closed, as it is here, HSE06's electronic permittivity can be far off.", "The remaining notes are on the crystal's structure and ground state.", "At its size, the gap in r²SCAN+rVV10 is typically 20 to 40% too narrow, by our tests, and can be under half the real one."]}, "run_times": {"this_property": ["HSE06 single point (10 atoms, 32 k-points): 24 s on 16 vCPUs (AMD EPYC).", "HSE06 DFPT permittivity and Born charges with their ground state (10 atoms, 32 k-points): 20 min on 32 vCPUs (AMD EPYC).", "r²SCAN DFPT permittivity and Born charges with their ground state (10 atoms, 32 k-points): 1.7 min on 16 vCPUs (AMD EPYC).", "r²SCAN DFPT permittivity and Born charges with their ground state (10 atoms, 128 k-points, further k-points of its own for the field's response): 56 s on 16 vCPUs (AMD EPYC).", "Together these used 12 vCPU-hours."]}}